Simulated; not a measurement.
{"formula": "FeRh2Ir", "space_group": "I4/mmm", "property": "relaxed structure and formation energy", "method": {"name": "r²SCAN", "program": "dft", "known_error": "On magnetic metals in our tests, it missed measured formation enthalpies by 0.08 eV per atom and volumes by 2% on average. Its competing phases and elements may have used any of our builds. Put on one zero, their energies agreed within 0.13 meV per atom in nine of ten, but about one magnetic run in fifty ended in another state."}, "notes": ["A learned potential took the relaxation's first steps, and DFT finished it. No distortion of lower symmetry was looked for, except any that an order of spins or orbitals brings, so the crystal may be unstable against one.", "The values with spin–orbit coupling rest on a further run, with no atom moved and the spins started along c. All the others leave it out.", "The hull is built from a list of measured and predicted phases of these elements, in the same method. Most of those were relaxed by a learned potential and then loosely by DFT, which in a few left the potential's cell as it was.", "In our tests the cohesive energies of 22 transition metals missed by 0.4 eV per atom on average, and a compound carries its elements' errors in proportion.", "The states at the Fermi level are averaged over about 0.1 eV.", "The formation energy is relative to ferromagnetic bcc Fe, fcc Rh and fcc Ir.", "Our list of phases has no other structure of this formula, so none was compared.", "r²SCAN puts the magnetic metals Cr, Fe and Co too low in energy beside many of their compounds, so one that has been made can seem unstable, most of all where that element is among its competing phases. In our tests, the formation energies of CoSb, Co₂P, Zr₂Co, HfCo₂, FeGe, FeSi and Cr₃Si lay about 0.1 to 0.2 eV per atom above measured ones, but those of Pt's alloys with Cr or Fe (CrPt₃, FePt, FePt₃ and Fe₃Pt) lay about as far below.", "r²SCAN can give a metal moments that are too large, or that the real one lacks, and can choose the wrong order."], "caution": "Some of these results are doubtful; see the notes after them.", "values": {"formation_energy_eV_per_atom": -0.112, "energy_above_hull_meV_per_atom": 20, "cohesive_energy_eV_per_atom": 5.78, "band_gap_eV": 0.0, "states_at_fermi_level_per_eV_per_atom": 0.55, "unenhanced_sommerfeld_coefficient_mJ_per_K2_per_mol_of_atoms": 1.3, "density_g_per_cm3": 13.92, "volume_Å3_per_atom": 13.54, "magnetic_order": "antiferromagnetic", "kind_of_order_is_decided_in_this_method": true, "net_moment_μB_per_formula_unit": 0.0, "formation_energy_with_spin_orbit_eV_per_atom": -0.116, "band_gap_with_spin_orbit_eV": 0.0, "states_at_fermi_level_with_spin_orbit_per_eV_per_atom": 0.57, "dimensions_of_bonding": 3, "is_polar": false, "nearest_neighbours_Å": {"Fe–Ir": 2.67, "Rh–Rh": 2.67}, "neighbours": {"Fe": "4 Ir at 2.67 Å and 8 Rh at 2.68 Å [cuboctahedron]", "Rh": "4 Rh at 2.67 Å, 4 Fe at 2.68 Å and 4 Ir at 2.68 Å [cuboctahedron]", "Ir": "4 Fe at 2.67 Å and 8 Rh at 2.68 Å [cuboctahedron]"}, "shortest_distances_of_other_pairs_Å": {"Fe–Fe": 3.78, "Ir–Ir": 3.78}, "lowest_mixture_of_other_formulas": [{"formula": "FeRh", "space_group": "Pm-3m", "share_of_atoms": 0.444, "formation_energy_eV_per_atom": -0.235, "structure_is_from": "the Materials Project"}, {"formula": "RhIr2", "space_group": "Immm", "share_of_atoms": 0.333, "formation_energy_eV_per_atom": -0.027, "structure_is_from": "Alexandria"}, {"formula": "FeRh6Ir", "space_group": "Fm-3m", "share_of_atoms": 0.222, "formation_energy_eV_per_atom": -0.083, "structure_is_by_analogy": true}], "energy_above_that_mixture_meV_per_atom": 20}, "structure": {"cell": {"a": 3.779, "c": 7.585}, "sites": [["Fe", "2a", 0, 0, 0], ["Rh", "4d", 0, 0.5, 0.25], ["Ir", "2b", 0, 0, 0.5]], "relaxed_in": "r²SCAN", "before_relaxation": {"source": "a calculated one from the Alexandria database", "space_group": "I4/mmm", "cell": {"a": 3.806, "c": 7.632}, "sites": [["Fe", "2a", 0, 0, 0], ["Rh", "4d", 0, 0.5, 0.25], ["Ir", "2b", 0, 0, 0.5]]}}, "notes_on_the_results": {"notes": ["A non-collinear magnetic order, of which none was calculated, is likely to be lower.", "In its magnetic order, a distortion shifts atoms by up to 0.01 Å, which is averaged out in the structure that is given."]}, "run_times": {"relaxation_and_ground_state": ["The learned potential PET-OMat, first guess at the structure, which DFT may not use (4 atoms): 10 s on 4 vCPUs (AMD EPYC).", "r²SCAN single point, 6 runs: from 6 s (4 atoms, 864 k-points, light settings) to 22 s (8 atoms, 432 k-points, spin-polarised, light settings) on 4 vCPUs (AMD EPYC), summing to 65 s.", "r²SCAN single point, 7 runs (spin-polarised): from 11 s (8 atoms, 512 k-points, light settings) to 93 s (16 atoms, 1,200 k-points) on 16 vCPUs (AMD EPYC), summing to 3.6 min.", "r²SCAN relaxation (4 atoms, 800 k-points, spin-polarised, 6 steps): 19 s on 4 vCPUs (AMD EPYC).", "r²SCAN relaxation, 3 runs (spin-polarised): from 14 s (4 atoms, 3,888 k-points, 4 steps) to 29 s (16 atoms, 200 k-points, 4 steps) on 16 vCPUs (AMD EPYC), summing to 63 s.", "r²SCAN single point with band energies (16 atoms, 1,200 k-points, bands at 315 k-points, spin-polarised): 2.0 min on 16 vCPUs (AMD EPYC).", "r²SCAN single point with density of states (16 atoms, 96 k-points, 768-point k-mesh for the density of states, spin-polarised): 42 s on 16 vCPUs (AMD EPYC).", "r²SCAN+SOC single point with density of states (16 atoms, 96 k-points, 768-point k-mesh for the density of states): 1.7 min on 16 vCPUs (AMD EPYC).", "Together these used 2.5 vCPU-hours."]}}